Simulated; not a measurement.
{"film": "amorphous HfSiO₄", "guest": "Nb", "method": "Plane-wave PAW DFT in our DFT code, at Γ, in fixed periodic cells with one added atom of the guest. Many starts were proposed by a learned potential, and r²SCAN found every structure here, with a cutoff of 330 eV, coarse grids and a held total spin. Energies are single points at those structures, with a free spin and the program's search for lower electronic states, in r²SCAN, r²SCAN+rVV10 and PBEsol at 570 eV, and in HSE06 and DD-PBE0 at 510 eV. (The cutoffs are smooth, and the program's warnings quote their upper ends, 10% higher.) Another method may prefer another site, spin or path than r²SCAN's. DD-PBE0 is PBE0 with 1/ε∞ of exact exchange, here 0.33. A full shell with a wide gap was tested for a magnetic state only in r²SCAN. There is no spin–orbit coupling, and no thermal or zero-point term. A cell's highest filled and lowest empty Kohn–Sham levels are given where they lie at the guest, shifted for its images, which can put them outside the gap.", "cells": "The film is modelled by 6 periodic cells, with no surface, which were chosen from 8 for a low energy, a wide gap and few dangling bonds. First the learned potential PET-MAD-S 1.6 quenched them from the melt at a median rate of about 70 K/ps, with springs to keep hot anions from pairing. r²SCAN, in an earlier build of our DFT code, then aged each by keeping whichever of over 100 local disturbances lowered it, and r²SCAN+rVV10 relaxed it to zero stress. This record uses 3 of them.", "check_against_measurements": "We found no measured energy of solution or charge level to check these against. Ten ions' bonds in silica, two silicate glasses and As₂Se₃ were a mean of 3.7% from those in X-ray absorption, and mostly too long, which missed our mark of 3%. The measured ions have compensating charges nearby, which these lack, and six are in a glass of another composition.", "known_errors": "Cells scatter by a median 0.14 eV, and in 10 trials another seed's first search moved the stablest energy by a mean of 0.15 eV (each about 6% of a typical one), and at worst by 0.65 eV. In cells four times as large, 9 energies at charge +1 moved by a mean of 0.02 eV (about 1%), 16 at +2 by 0.10 eV (2%), and 10 at higher charges by 0.25 eV (5%), and at worst by 0.53 eV. About a tenth of charged sites have a potential that is centred away from the guest, and can be further off. VASP's r²SCAN, at the same structures, differed from 21 energies of solution by a mean of 0.04 eV (1.5%). A search twice as hard found a site over 0.1 eV lower for 16 of 81 charges, and ended that much higher for 3. Real films have rarer and deeper sites, and other defects, than a few small cells do, and their density may differ.", "film_alone": {"atoms_in_a_cell": {"Hf": 18, "O": 72, "Si": 18}, "density_g_per_cm3": 5.52, "r²SCAN_permittivity_at_Γ_as_a_median_of_three_cells": {"static": 8.7, "optical": 3.03}, "gap_at_Γ_eV": {"r²SCAN": 4.81, "r²SCAN+rVV10": 4.77, "PBEsol": 4.25, "HSE06": 5.96, "DD-PBE0": 7.52}}, "definitions": "An energy of solution is that of moving one atom from its own crystal (bcc Nb, relaxed in each semilocal method on a dense mesh), or from the vacuum, to the lowest site found in a cell. Any electrons go to or from the middle of that method's gap. A real contact sets another Fermi level, and each eV higher adds the charge × 1 eV, so a negative energy needn't mean that the metal dissolves. A charge is the whole cell's, and needn't be the guest's oxidation state. Its images are corrected by Kumagai and Oba's scheme. Charges from 0 to +4 were tried. A learned potential relaxed over 100 starts in a cell, in its voids and its bonds, and at each charge r²SCAN relaxed the lowest few and some others. In cell 1 r²SCAN also started from low sites found there for Ga, Mn and Rh. In cell 2 r²SCAN also started from low sites found there for Au and Sb. In cell 3 r²SCAN also started from low sites found there for Au, Sn and Sc. The guest replaces no atom, so a slow reaction with the film could end lower. A charge has values only if r²SCAN leaves no loose electron, hole or spin in the film in at least half of the cells, though the film's own bonds may take up or give a pair of electrons. A level under 0 or over the gap lies in a band. Two of the film's atoms count as bonded up to 0.33 Å over their covalent radii's sum, unless both are Si, Ge, B or P and they share two or more N, O or C neighbours. A bond is listed as broken or made only if their distance also changes by over 0.5 Å, and a metal's contacts with metals, Si or Ge aren't listed.", "stablest_charge_at_mid-gap": {"r²SCAN": "+3", "r²SCAN+rVV10": "+3", "PBEsol": "+3", "HSE06": "+3", "DD-PBE0": "+3"}, "its_mean_energy_of_solution_eV": {"from_its_crystal": {"r²SCAN": 0.22, "r²SCAN+rVV10": 0.07, "PBEsol": 0.77}, "from_the_free_atom": {"r²SCAN": -6.2, "r²SCAN+rVV10": -6.7, "PBEsol": -6.93, "HSE06": -6.55, "DD-PBE0": -6.82}}, "references'_moments_μB": {"the_free_atom": 5.0}, "mean_charge_levels_over_the_valence_edge_eV": {"r²SCAN": {"+4/+3": 1.94, "+3/+2": 2.54, "+2/+1": 3.48, "+1/0": 3.88}, "r²SCAN+rVV10": {"+4/+3": 1.92, "+3/+2": 2.54, "+2/+1": 3.45, "+1/0": 3.85}, "PBEsol": {"+4/+3": 1.85, "+3/+2": 2.44, "+2/+1": 3.03, "+1/0": 3.62}, "HSE06": {"+4/+3": 2.81, "+3/+2": 3.3, "+2/+1": 4.35, "+1/0": 4.71}, "DD-PBE0": {"+4/+3": 3.68, "+3/+2": 4.12, "+2/+1": 5.31, "+1/0": 5.61}}, "methods_agree_on": {"the_stablest_charge": true, "the_sign_from_its_crystal": true, "the_sign_from_the_free_atom": true}, "by_charge": {"0": {"mean_from_its_crystal_eV": {"r²SCAN+rVV10": 2.74, "PBEsol": 3.49}, "mean_from_the_free_atom_eV": {"r²SCAN": -3.52, "r²SCAN+rVV10": -4.02, "PBEsol": -4.21, "HSE06": -3.13, "DD-PBE0": -3.07}, "r²SCAN_lowest_sites": {"cell 1": {"from_its_crystal_eV": 2.65, "the_same_in_VASP_6.6.1_eV": 2.59, "film's_bonds_changed": {"broken": {"Hf–O": 3, "Si–O": 2}, "made": {"Hf–O": 5}}, "neighbours_Å": "O 2.29, O 2.35, O 2.38, O 2.47, Si 2.56", "guest's_Bader_charge_e": 1.4, "cell's_moment_μB": 3.0, "guest's_Hirshfeld_moment_μB": 2.41, "highest_filled_level": {"over_the_film's_valence_edge_eV": 3.83, "share_on_the_guest": 0.76}}, "cell 2": {"from_its_crystal_eV": 2.93, "film's_bonds_changed": {"broken": {"Hf–O": 1, "Si–O": 1}, "made": {"Hf–O": 1}}, "neighbours_Å": "O 2.06, O 2.16, O 2.23, Si 2.65, O 2.76", "guest's_Bader_charge_e": 1.45, "cell's_moment_μB": 3.0, "guest's_Hirshfeld_moment_μB": 2.07, "highest_filled_level": {"over_the_film's_valence_edge_eV": 2.96, "share_on_the_guest": 0.6}, "lowest_empty_level": {"over_the_film's_valence_edge_eV": 4.4, "share_on_the_guest": 0.35}}, "cell 3": {"film's_bonds_changed": "none", "neighbours_Å": "O 2.12, O 2.23, O 2.23", "guest's_Bader_charge_e": 1.21, "cell's_moment_μB": 3.0, "guest's_Hirshfeld_moment_μB": 2.42, "highest_filled_level": {"over_the_film's_valence_edge_eV": 3.16, "share_on_the_guest": 0.75}, "lowest_empty_level": {"over_the_film's_valence_edge_eV": 4.47, "share_on_the_guest": 0.58}}}}, "+2": {"mean_from_its_crystal_eV": {"r²SCAN": 0.35, "r²SCAN+rVV10": 0.22, "PBEsol": 1.09}, "mean_from_the_free_atom_eV": {"r²SCAN": -6.07, "r²SCAN+rVV10": -6.54, "PBEsol": -6.61, "HSE06": -6.23, "DD-PBE0": -6.47}, "r²SCAN_lowest_sites": {"cell 1": {"from_its_crystal_eV": -0.14, "the_same_in_VASP_6.6.1_eV": -0.16, "charge_correction_in_that_eV": 0.75, "film's_bonds_changed": {"broken": {"Hf–O": 5, "Si–O": 2}, "made": {"Hf–O": 4}}, "neighbours_Å": "O 1.91, O 1.99, O 2.16, O 2.25, Si 2.54", "guest's_Bader_charge_e": 2.09, "cell's_moment_μB": 1.0, "guest's_Hirshfeld_moment_μB": 0.8, "highest_filled_level": {"over_the_film's_valence_edge_eV": 2.02, "share_on_the_guest": 0.68}, "lowest_empty_level": {"over_the_film's_valence_edge_eV": 3.21, "share_on_the_guest": 0.68}}, "cell 2": {"from_its_crystal_eV": 0.58, "charge_correction_in_that_eV": 0.59, "film's_bonds_changed": {"broken": {"Hf–O": 6}, "made": {"Hf–O": 3}}, "neighbours_Å": "O 2.16, O 2.24, O 2.30, O 2.40, O 2.52, O 2.60", "guest's_Bader_charge_e": 1.59, "cell's_moment_μB": 3.0, "guest's_Hirshfeld_moment_μB": 2.42, "highest_filled_level": {"over_the_film's_valence_edge_eV": 3.07, "share_on_the_guest": 0.76}, "atoms_within_3.6_Å_of_the_guest_xyz": "O -1.50 -1.36 -0.75; O 0.11 -1.81 1.31; O 1.18 -1.63 -1.10; O -1.61 1.36 -1.16; O -1.40 1.25 1.69; O 2.19 1.29 0.58; Hf -0.26 -2.99 -0.26; O 1.14 2.64 -1.24; Hf -2.86 -0.28 -1.60; Si 2.15 1.26 2.21; O 1.97 -0.20 2.74; Si 2.60 2.31 -0.65"}, "cell 3": {"charge_correction_in_that_eV": 0.83, "film's_bonds_changed": "none", "neighbours_Å": "O 2.19, O 2.22, O 2.23, O 2.24, O 2.46", "guest's_Bader_charge_e": 1.6, "cell's_moment_μB": 3.0, "guest's_Hirshfeld_moment_μB": 2.34, "highest_filled_level": {"over_the_film's_valence_edge_eV": 2.67, "share_on_the_guest": 0.74}}}}, "+3": {"mean_from_its_crystal_eV": {"r²SCAN": 0.22, "r²SCAN+rVV10": 0.07, "PBEsol": 0.77}, "mean_from_the_free_atom_eV": {"r²SCAN": -6.2, "r²SCAN+rVV10": -6.7, "PBEsol": -6.93, "HSE06": -6.55, "DD-PBE0": -6.82}, "r²SCAN_lowest_sites": {"cell 1": {"from_its_crystal_eV": 0.21, "the_same_in_VASP_6.6.1_eV": 0.21, "charge_correction_in_that_eV": 1.7, "film's_bonds_changed": {"broken": {"Hf–O": 5, "Si–O": 2}, "made": {"Hf–O": 4}}, "neighbours_Å": "O 1.89, O 1.89, O 2.10, O 2.12, Si 2.62", "guest's_Bader_charge_e": 2.36, "cell's_moment_μB": 0, "highest_filled_level": {"over_the_film's_valence_edge_eV": -0.64, "share_on_the_guest": 0.36}, "lowest_empty_level": {"over_the_film's_valence_edge_eV": 2.02, "share_on_the_guest": 0.67}}, "cell 2": {"from_its_crystal_eV": 0.09, "charge_correction_in_that_eV": 1.44, "film's_bonds_changed": {"broken": {"Hf–O": 6}, "made": {"Hf–O": 3}}, "neighbours_Å": "O 2.08, O 2.12, O 2.19, O 2.22, O 2.51, O 2.55", "guest's_Bader_charge_e": 2.1, "cell's_moment_μB": 2.0, "guest's_Hirshfeld_moment_μB": 1.65, "highest_filled_level": {"over_the_film's_valence_edge_eV": 1.31, "share_on_the_guest": 0.72}, "lowest_empty_level": {"over_the_film's_valence_edge_eV": 2.78, "share_on_the_guest": 0.73}, "atoms_within_3.6_Å_of_the_guest_xyz": "O -1.46 -1.31 -0.70; O 0.04 -1.64 1.34; O 1.15 -1.56 -1.02; O -1.52 1.25 -1.03; O -1.33 1.20 1.75; O 2.15 1.20 0.67; O 1.17 2.42 -1.22; Hf -0.30 -3.02 -0.16; Hf -2.92 -0.31 -1.57; Si 2.17 1.21 2.32; O 1.95 -0.24 2.83; Si 2.63 2.21 -0.56; Si 1.18 -2.23 -2.50"}, "cell 3": {"charge_correction_in_that_eV": 1.82, "film's_bonds_changed": {"made": {"Hf–O": 1}}, "neighbours_Å": "O 2.10, O 2.13, O 2.18, O 2.19, O 2.20, O 2.63", "guest's_Bader_charge_e": 2.08, "cell's_moment_μB": 2.0, "guest's_Hirshfeld_moment_μB": 1.63, "highest_filled_level": {"over_the_film's_valence_edge_eV": 1.4, "share_on_the_guest": 0.72}, "lowest_empty_level": {"over_the_film's_valence_edge_eV": 2.91, "share_on_the_guest": 0.62}}}}, "+4": {"mean_from_its_crystal_eV": {"r²SCAN": 0.68, "r²SCAN+rVV10": 0.53, "PBEsol": 1.04}, "mean_from_the_free_atom_eV": {"r²SCAN": -5.74, "r²SCAN+rVV10": -6.23, "PBEsol": -6.67, "HSE06": -6.38, "DD-PBE0": -6.74}, "r²SCAN_lowest_sites": {"cell 1": {"from_its_crystal_eV": 0.25, "the_same_in_VASP_6.6.1_eV": 0.27, "charge_correction_in_that_eV": 2.41, "film's_bonds_changed": {"broken": {"Hf–O": 4, "Si–O": 1}, "made": {"Hf–O": 4, "Si–O": 1}}, "neighbours_Å": "O 1.90, O 1.99, O 2.02, O 2.04, O 2.28, O 2.46", "guest's_Bader_charge_e": 2.43, "cell's_moment_μB": 1.0, "guest's_Hirshfeld_moment_μB": 0.79, "highest_filled_level": {"over_the_film's_valence_edge_eV": 1.21, "share_on_the_guest": 0.67}, "lowest_empty_level": {"over_the_film's_valence_edge_eV": 2.29, "share_on_the_guest": 0.64}}, "cell 2": {"from_its_crystal_eV": 1.19, "charge_correction_in_that_eV": 2.61, "film's_bonds_changed": {"broken": {"Hf–O": 6}, "made": {"Hf–O": 3}}, "neighbours_Å": "O 1.93, O 2.00, O 2.09, O 2.12, O 2.44, O 2.58", "guest's_Bader_charge_e": 2.52, "cell's_moment_μB": 1.0, "guest's_Hirshfeld_moment_μB": 0.83, "highest_filled_level": {"over_the_film's_valence_edge_eV": 0.28, "share_on_the_guest": 0.69}, "lowest_empty_level": {"over_the_film's_valence_edge_eV": 1.22, "share_on_the_guest": 0.69}}, "cell 3": {"charge_correction_in_that_eV": 2.41, "film's_bonds_changed": {"broken": {"Hf–O": 4}, "made": {"Hf–O": 4}}, "neighbours_Å": "O 1.98, O 1.99, O 2.06, O 2.12, O 2.19, O 2.20", "guest's_Bader_charge_e": 2.52, "cell's_moment_μB": 1.0, "guest's_Hirshfeld_moment_μB": 0.75, "highest_filled_level": {"over_the_film's_valence_edge_eV": 1.15, "share_on_the_guest": 0.63}, "lowest_empty_level": {"over_the_film's_valence_edge_eV": 2.24, "share_on_the_guest": 0.64}}}}}, "doubts": ["The cells are too small for a higher charge, which may be stabler.", "Some of these results are doubtful; see the notes after them."], "notes_on_the_results": {"doubts": ["At charge +3, the cells' sites rank quite differently in PBEsol and DD-PBE0 than in r²SCAN, so the mean there is probably too high, and its levels unsure."]}, "run_times": ["relaxations with a learned potential, and not DFT, 30 runs (109 atoms): 4 to 24 s each on one shared H100.", "relaxations at each charge, in r²SCAN at the searches' cutoff, in our DFT code, 3 runs (109 atoms): 275 to 351 s each on one H100.", "relaxations at each charge, in r²SCAN at the searches' cutoff, in our DFT code, 16 runs (109 atoms): 851 to 3,582 s each on 4 vCPUs (AMD EPYC 9755).", "single points in r²SCAN, then r²SCAN+rVV10, then PBEsol, with the search for lower states, in our DFT code, 18 runs (108 to 109 atoms): 161 to 601 s each on 8 vCPUs (AMD EPYC, AMD EPYC 9755).", "single points in HSE06, then DD-PBE0, with the search for lower states, in our DFT code, 3 runs (108 atoms): 18 to 23 s each on one H200.", "relaxations of the film with the guest taken out, in r²SCAN at the searches' cutoff, in our DFT code, 3 runs (108 atoms): 549 to 907 s each on 4 vCPUs (AMD EPYC 9755).", "single points in r²SCAN, with the search for lower states, in our DFT code, 2 runs (108 atoms): 276 to 425 s each on 8 vCPUs (AMD EPYC 9755).", "single points in HSE06, then DD-PBE0, with the search for lower states, in our DFT code, 15 runs (109 atoms): 35 to 63 s each on one H100.", "the free atom in r²SCAN, in our DFT code (1 atoms): 62 s on 8 vCPUs (AMD EPYC).", "the free atom in r²SCAN+rVV10, in our DFT code (1 atoms): 88 s on 8 vCPUs (AMD EPYC).", "the free atom in PBEsol, in our DFT code (1 atoms): 135 s on 8 vCPUs (AMD EPYC).", "the free atom in HSE06, in our DFT code (1 atoms): 79 s on 8 vCPUs (AMD EPYC).", "the free atom in DD-PBE0, in our DFT code (1 atoms): 135 s on 8 vCPUs (AMD EPYC 9755).", "the guest's own crystal, relaxed in r²SCAN, in our DFT code (1 atoms): 11 s on 8 vCPUs (AMD EPYC).", "the guest's own crystal, relaxed in r²SCAN+rVV10, in our DFT code (1 atoms): 13 s on 8 vCPUs (AMD EPYC).", "the guest's own crystal, relaxed in PBEsol, in our DFT code (1 atoms): 10 s on 8 vCPUs (AMD EPYC)."]}